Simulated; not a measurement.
{"formula": "AuO", "space_group": "C2/m", "property": "relaxed structure and formation energy", "method": {"name": "r²SCAN+rVV10", "program": "our DFT code", "known_error": "On layered crystals in our tests, it missed measured formation enthalpies by 0.08 eV per atom and volumes by 1.9% on average. Its competing phases and elements may have used any of our builds. Put on one zero, their energies agreed within 0.13 meV per atom in nine of ten, but about one magnetic run in fifty ended in another state."}, "notes": ["A learned potential took the relaxation's first steps, and DFT finished it. No distortion of lower symmetry was looked for, except any that an order of spins or orbitals brings, so the crystal may be unstable against one.", "The values with spin–orbit coupling rest on a further run, with no atom moved. All the others leave it out. In our tests on six compounds, our DFT code and VASP differed by 0.01 eV per atom on average in the coupling's effect on the formation energy.", "The hull is built from a list of measured and predicted phases of these elements, in the same method. Most of those were relaxed by a learned potential and then loosely by DFT, which in a few left the potential's cell as it was.", "In our tests the cohesive energies of 22 transition metals missed by 0.4 eV per atom on average, and a compound carries its elements' errors in proportion.", "A label such as Au1 counts that element's sites, in the structure's order.", "The formation energy is relative to fcc Au and O₂ molecules."], "caution": "Some of these results are doubtful; see the notes after them.", "structure": {"cell": {"a": 6.321, "b": 3.06, "c": 6.227, "beta": 81.94}, "sites": [["Au", "2a", 0, 0, 0], ["Au", "2d", 0, 0.5, 0.5], ["O", "4i", 0.0925, 0, 0.2971]], "relaxed_in": "r²SCAN+rVV10", "before_relaxation": {"source": "a calculated one from the Alexandria database", "space_group": "C2/m", "cell": {"a": 7.638, "b": 3.116, "c": 6.153, "beta": 93.92}, "sites": [["Au", "2a", 0, 0, 0], ["Au", "2d", 0, 0.5, 0.5], ["O", "4i", 0.0893, 0, 0.3198]]}}, "values": {"formation_energy_eV_per_atom": -0.081, "energy_above_hull_meV_per_atom": 63, "cohesive_energy_eV_per_atom": 3.41, "band_gap_eV": 0.15, "gap_is_direct": false, "least_direct_gap_eV": 0.66, "density_g_per_cm3": 11.86, "volume_Å3_per_atom": 14.91, "magnetic_order": "none", "formation_energy_with_spin_orbit_eV_per_atom": -0.094, "band_gap_with_spin_orbit_eV": 0.18, "least_direct_gap_with_spin_orbit_eV": 0.68, "dimensions_of_bonding": 2, "is_polar": false, "nearest_neighbours_Å": {"Au–O": 2.02}, "neighbours": {"Au1": "2 O at 2.02 Å (180° apart)", "Au2": "4 O at 2.02 Å [AuO₄ square, angles 81 to 99°]", "O": "3 Au at 2.02 Å"}, "shortest_distances_of_other_pairs_Å": {"Au–Au": 3.06}, "lowest_mixture_of_other_formulas": [{"formula": "Au2O3", "space_group": "Fdd2", "share_of_atoms": 0.833, "formation_energy_eV_per_atom": -0.173, "structure_is_from": "the Materials Project"}, {"formula": "Au", "share_of_atoms": 0.167}], "energy_above_that_mixture_meV_per_atom": 63}, "notes_on_the_results": {"notes": ["With a gap as narrow as this crystal's, r²SCAN+rVV10 can put the wrong valley lowest, as it does in Ge.", "The crystal's relaxation moved far from the starting structure.", "Through its 2 O, Au1 shares corners with 4 Au (Au–O–Au 119°). Through its 4 O, Au2 shares edges with 2 Au, and corners with 4 Au (Au–O–Au 119°).", "The strongest bonds, judged by their lengths, form layers, and the shortest contact between those is Au–O at 3.02 Å.", "Another structure of this formula, one built by analogy with a form of AgO, in space group P2_1/c, lies 40 meV per atom below the crystal. That structure has a formation energy of −0.121 eV per atom and 14.4 Å³ per atom, and is listed with 8 atoms in its primitive cell. On its own mesh of k-points, that structure's gap is 0.3 eV in r²SCAN+rVV10 (a full calculation, which looks between those k-points, may find it up to 1 eV narrower, or closed).", "No moments survive from a start with parallel spins.", "The band gap is indirect, from the zone-boundary point k = (0.5, 0.5, 0.5) to a point near k = (0, 0.33, 0.5). The least direct gap lies at a point near k = (0, 0.44, 0.5). Here k is in the reciprocal axes of the conventional cell.", "In r²SCAN+rVV10, a gap as narrow as this crystal's is often half the real one, or less."]}, "run_times": {"relaxation_and_ground_state": ["The learned potential PET-MAD, first guess at the structure, which DFT may not use (4 atoms): 14 s on 4 vCPUs (Intel Xeon).", "Our DFT code, r²SCAN+rVV10 single point, 5 runs (4 atoms): from 7 s (180 k-points, light settings) to 8 s (180 k-points) on 4 vCPUs, summing to 39 s.", "Our DFT code, r²SCAN+rVV10 relaxation, 2 runs (4 atoms, 300 k-points): 12 s (10 steps) and 20 s (3 steps) on 4 vCPUs.", "Our DFT code, r²SCAN+rVV10 relaxation (4 atoms, 648 k-points, 5 steps): 8 s on 16 vCPUs (AMD EPYC).", "Our DFT code, r²SCAN+rVV10 single point with band energies, 3 runs (4 atoms, 384 k-points): from 8 s (bands at 53 k-points) to 16 s (bands at 541 k-points) on 4 vCPUs, summing to 35 s.", "Our DFT code, r²SCAN+rVV10+SOC single point with band energies (4 atoms, 180 k-points, bands at 14 k-points): 15 s on 4 vCPUs (Intel Xeon).", "Together these used 11 vCPU-minutes."]}}